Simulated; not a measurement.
{"guest": "N", "face": "MnP-type RhSi(011)", "about": "N on the face and between the atoms under it. That bears on whether it gathers at the face of a growing film of RhSi, or is buried in it. The face was cut from the crystal with a = 5.57, b = 3.11, c = 6.39 Å, with Si outermost.", "coverage": "1 N atom in the cell, or 1.3 on each nm²", "method": "Plane-wave PAW DFT in VASP 6.6.1, with its usual datasets at 450 eV. rev-vdW-DF2 made the structures, from the proposals of the learned potential PET-MAD. RPBE, BEEF-vdW and r²SCAN+rVV10 are single points on those, with all lengths scaled to each one's own lattice. The face is an ideal one, in a small cell with no other defect, and energies are electronic unless they say otherwise. The slab is Rh32Si32, 9.8 Å thick with its lowest 20 atoms held, in a cell of 0.79 nm² by 23.6 Å. Its k-mesh is 3×3 for structures and 4×4 shifted for energies, which are extrapolated from a Gaussian smearing of 0.2 eV, and have a dipole correction. The slab's runs have no spin, and each state was tested for a magnet from one start in rev-vdW-DF2. Against rev-vdW-DF2's, lengths are +0.8% in RPBE, +0.5% in BEEF-vdW, -0.5% in r²SCAN+rVV10. A depth is measured from the surface that a ball of radius 4 Å traces as it rolls over the film's nuclei. An atom is on the face where that is negative, shallow down to 2.15 Å, and deep from there to 4.3 Å.", "search": "PET-MAD relaxed 224 starts of the atom, on the face and under it, and found 32 minima that leave the other atoms on their sites. DFT relaxed the lowest few of each zone. A zone's state is the lowest that ended there. Any structure in which whole planes of the film had slid was set aside, even if lower, since these values are for the unfaulted film. PET-MAD then tried 52 bands between near minima, and 48 pushes of the atom. A top is the highest saddle that DFT converged on the lowest route that was found between two states, and was followed down on both sides. A route may begin at any site on the face whose depth is less than −0.8 Å, since moves along the face are taken to be easier. A lower state or route may exist, and a hop this near the face needn't have the bulk's barrier. Last, as a test, each buried state with a film atom over 0.6 Å off its clean site was shaken at random, by about 0.08 Å an atom, and relaxed again. One such shake can miss an unstable state.", "known_errors": ["Our check against measurements, mostly quoted ones, had only lone atoms in pure metals, with no halogen and only two on a lattice site. It added the interstitials' zero-point energies. For the deepest H's energy against the enthalpy of solution in the bulk, in 14 cases (H), rev-vdW-DF2 was off by a mean 0.11 eV (24% of their mean size), and by 21% in the changes between them, which met our mark. The first figure is 42% in RPBE, 52% in BEEF-vdW and 23% in r²SCAN+rVV10. For the face's state against the deepest, beside the enthalpy of segregation, in 15 cases (C, S, Si and H), rev-vdW-DF2 was off by a mean 0.29 eV (23% of their mean size), and by 56% in the changes between them, which missed our mark. The first figure is 25% in RPBE, 25% in BEEF-vdW and 30% in r²SCAN+rVV10. Those on a lattice site were off by 0.70 eV (50%) and 0.75 eV (79%), against measurements that we had marked beforehand as weak.", "For the barriers against measured ones, most of which are of diffusion in the bulk and were set beside the inner hop's, in 15 cases (C, H, N and O), rev-vdW-DF2 was off by a mean 0.24 eV (18% of their mean size), and by 34% in the changes between them, which missed our mark. The first figure is 17% in RPBE, 19% in BEEF-vdW and 19% in r²SCAN+rVV10.", "In random samples, the differences between a case's states and tops moved by a mean 0.01 eV (1% of their mean size) and at most 0.10 eV, in 174 cases, with two more k-points each way in rev-vdW-DF2. Lone atoms' formation energies then moved by a mean 0.01 eV (1% of their mean size) and at most 0.14 eV, in 171 cases. The Bader charges' grid wasn't tested.", "Our DFT code, a second code with its own datasets, differed on the energies between states and tops by a mean 0.02 eV (1% of their mean size) and at most 0.14 eV, in 122 cases, and in r²SCAN+rVV10 by a mean 0.02 eV (1% of their mean size) and at most 0.15 eV, in 122 cases. It didn't repeat the formation energies.", "On lattice sites, a larger slab moved those differences in rev-vdW-DF2 by a mean 0.11 eV (13% of their mean size) and at most 0.53 eV, in 18 cases, and the formation energies by a mean 0.09 eV (5% of their mean size) and at most 0.59 eV, in 20 cases.", "Between the atoms, a larger slab moved those differences in rev-vdW-DF2 by a mean 0.08 eV (4% of their mean size) and at most 0.37 eV, in 9 cases, and the formation energies by a mean 0.05 eV (4% of their mean size) and at most 0.20 eV, in 9 cases.", "With three times the starts, on the same potential, 1 of 119 states and 1 of 15 tops were new or over 0.05 eV lower."], "states": {"on the face": {"formation_energy_eV": {"from": "NH3 less 3/2 H2, in the gas", "rev-vdW-DF2": 1.48, "RPBE": 1.86, "BEEF-vdW": 1.61, "r²SCAN+rVV10": 1.63, "range": "0.38 eV, 23% of their mean size", "signs": "agree"}, "in_rev-vdW-DF2": {"depth_Å": -1.03, "height_over_the_clean_face's_outermost_atoms_Å": 0.88, "nearest_neighbours_Å": {"Si": [1.8, 1.84], "Rh": [2.21, 2.23]}, "bader_charge_e": -1.58, "largest_move_of_a_film_atom_Å": 0.29, "strain_energy_of_the_film_without_its_guests_on_the_structures_mesh_eV": 0.54, "wavenumbers_cm-1": "261 445 555", "it_and_its_neighbours_Å": "N 0.00 0.00 0.88; Si -1.17 1.21 0.23; Si 1.08 -1.34 0.23; Rh -1.16 -0.99 -0.73; Rh 1.02 0.78 -0.95"}}, "shallow": {"formation_energy_eV": {"from": "NH3 less 3/2 H2, in the gas", "rev-vdW-DF2": 2.52, "RPBE": 3.0, "BEEF-vdW": 2.65, "r²SCAN+rVV10": 2.77, "range": "0.48 eV, 18% of their mean size", "signs": "agree"}, "energy_over_that_on_the_face_eV": {"rev-vdW-DF2": 1.04, "RPBE": 1.14, "BEEF-vdW": 1.04, "r²SCAN+rVV10": 1.14, "range": "0.10 eV, 9% of their mean size", "signs": "agree"}, "in_rev-vdW-DF2": {"depth_Å": 1.9, "height_over_the_clean_face's_outermost_atoms_Å": -2.64, "nearest_neighbours_Å": {"Si": [1.77, 1.82, 1.85], "Rh": [1.98]}, "bader_charge_e": -1.95, "largest_move_of_a_film_atom_Å": 0.64, "strain_energy_of_the_film_without_its_guests_on_the_structures_mesh_eV": 1.69, "wavenumbers_cm-1": "482 567 697", "it_and_its_neighbours_Å": "N 0.00 0.00 -2.64; Si -0.02 1.69 -2.13; Si -0.05 -1.10 -1.18; Si -1.08 -0.29 -4.11; Rh 1.44 -0.92 -3.64"}}, "deep": {"formation_energy_eV": {"from": "NH3 less 3/2 H2, in the gas", "rev-vdW-DF2": 2.87, "RPBE": 3.39, "BEEF-vdW": 3.21, "r²SCAN+rVV10": 3.15, "range": "0.52 eV, 16% of their mean size", "signs": "agree"}, "energy_over_that_on_the_face_eV": {"rev-vdW-DF2": 1.39, "RPBE": 1.53, "BEEF-vdW": 1.59, "r²SCAN+rVV10": 1.52, "range": "0.20 eV, 13% of their mean size", "signs": "agree"}, "in_rev-vdW-DF2": {"depth_Å": 3.42, "height_over_the_clean_face's_outermost_atoms_Å": -4.23, "nearest_neighbours_Å": {"Si": [1.71], "Rh": [2.01, 2.02, 2.03]}, "bader_charge_e": -1.31, "largest_move_of_a_film_atom_Å": 0.67, "strain_energy_of_the_film_without_its_guests_on_the_structures_mesh_eV": 1.66, "wavenumbers_cm-1": "468 594 736", "it_and_its_neighbours_Å": "N 0.00 0.00 -4.23; Si -1.08 -1.32 -4.22; Rh 1.49 -0.47 -2.96; Rh 0.09 0.61 -6.16; Rh -0.97 1.54 -3.35"}}}, "barriers": {"rates": "By transition-state theory for one atom, at kT/h over the highest in free energy of the top and the two states, with no tunnelling or count of equivalent paths. Only that atom vibrates, harmonically and as in rev-vdW-DF2, with modes under 50 cm⁻¹ raised to that. At a top it has the two modes across its own motion.", "°C": [200, 300, 400], "from the face to the shallow state": {"route": "PET-MAD's route has 1 saddle. DFT tried the tops of 3 routes.", "inward": {"barrier_eV": {"rev-vdW-DF2": 1.57, "RPBE": 1.72, "BEEF-vdW": 1.59, "r²SCAN+rVV10": 1.81, "range": "0.24 eV, 14% of their mean size"}, "rev-vdW-DF2_zero_point_change_to_the_top_eV": 0.0, "rev-vdW-DF2_prefactor_at_300_°C_per_s": "5.2e+12", "log10_rate_constant_per_s": {"rev-vdW-DF2": [-4.0, -1.1, 1.0], "RPBE": [-5.6, -2.4, -0.1], "BEEF-vdW": [-4.2, -1.3, 0.8], "r²SCAN+rVV10": [-6.6, -3.2, -0.8], "range": [2.6, 2.1, 1.8]}}, "outward": {"barrier_eV": {"rev-vdW-DF2": 0.53, "RPBE": 0.58, "BEEF-vdW": 0.55, "r²SCAN+rVV10": 0.67, "range": "0.14 eV, 24% of their mean size"}, "rev-vdW-DF2_zero_point_change_to_the_top_eV": -0.03, "rev-vdW-DF2_prefactor_at_300_°C_per_s": "9.4e+12", "log10_rate_constant_per_s": {"rev-vdW-DF2": [7.6, 8.6, 9.3], "RPBE": [7.1, 8.2, 8.9], "BEEF-vdW": [7.4, 8.4, 9.1], "r²SCAN+rVV10": [6.1, 7.3, 8.2], "range": [1.5, 1.3, 1.1]}}, "top_in_rev-vdW-DF2": {"depth_Å": 0.39, "height_over_the_clean_face's_outermost_atoms_Å": -0.95, "nearest_neighbours_Å": {"Si": [1.71, 1.77, 2.08], "Rh": [2.07]}, "bader_charge_e": -1.89, "largest_move_of_a_film_atom_Å": 0.48, "strain_energy_of_the_film_without_its_guests_on_the_structures_mesh_eV": 1.57, "wavenumbers_cm-1": "424 775", "it_and_its_neighbours_Å": "N 0.00 0.00 -0.95; Si -0.59 -1.49 -1.55; Si 0.82 0.81 0.40; Rh -1.66 1.11 -0.40; Si -0.35 1.41 -2.43"}, "minima_on_its_two_sides_in_rev-vdW-DF2": {"outer": {"is": "on the face", "depth_Å": -0.99, "eV_against_the_top_on_the_structures_mesh": -1.37}, "inner": {"is": "shallow", "depth_Å": 0.93, "eV_against_the_top_on_the_structures_mesh": -0.3}}}, "from the shallow state to the deep state": {"route": "PET-MAD's route has 3 saddles, of which DFT tried the highest 3. DFT tried the tops of 2 routes.", "inward": {"barrier_eV": {"rev-vdW-DF2": 1.35, "RPBE": 1.45, "BEEF-vdW": 1.58, "r²SCAN+rVV10": 1.63, "range": "0.28 eV, 19% of their mean size"}, "rev-vdW-DF2_zero_point_change_to_the_top_eV": -0.04, "rev-vdW-DF2_prefactor_at_300_°C_per_s": "9.6e+12", "log10_rate_constant_per_s": {"rev-vdW-DF2": [-1.0, 1.5, 3.3], "RPBE": [-2.1, 0.6, 2.5], "BEEF-vdW": [-3.4, -0.5, 1.5], "r²SCAN+rVV10": [-4.0, -1.0, 1.1], "range": [3.0, 2.5, 2.2]}}, "outward": {"barrier_eV": {"rev-vdW-DF2": 1.0, "RPBE": 1.06, "BEEF-vdW": 1.02, "r²SCAN+rVV10": 1.25, "range": "0.25 eV, 23% of their mean size"}, "rev-vdW-DF2_zero_point_change_to_the_top_eV": -0.04, "rev-vdW-DF2_prefactor_at_300_°C_per_s": "9.9e+12", "log10_rate_constant_per_s": {"rev-vdW-DF2": [2.8, 4.6, 5.9], "RPBE": [2.1, 4.1, 5.4], "BEEF-vdW": [2.5, 4.4, 5.7], "r²SCAN+rVV10": [0.1, 2.4, 4.0], "range": [2.7, 2.2, 1.9]}}, "top_in_rev-vdW-DF2": {"depth_Å": 4.07, "height_over_the_clean_face's_outermost_atoms_Å": -4.91, "nearest_neighbours_Å": {"Si": [1.72, 2.01], "Rh": [2.04, 2.06]}, "bader_charge_e": -1.6, "largest_move_of_a_film_atom_Å": 0.6, "strain_energy_of_the_film_without_its_guests_on_the_structures_mesh_eV": 1.4, "wavenumbers_cm-1": "503 569", "it_and_its_neighbours_Å": "N 0.00 0.00 -4.91; Si 1.53 0.74 -5.19; Si -1.83 -0.49 -4.22; Rh -1.13 1.13 -6.17; Rh 0.37 -0.09 -2.88"}, "minima_on_its_two_sides_in_rev-vdW-DF2": {"outer": {"is": "below the deep zone", "depth_Å": 4.71, "eV_against_the_top_on_the_structures_mesh": -1.03}, "inner": {"is": "deep", "depth_Å": 3.42, "eV_against_the_top_on_the_structures_mesh": -0.97}}}}, "doubts": ["Some of these results are doubtful; see the notes after them."], "notes_on_the_results": {"doubts": ["The deep state has a whole plane of the film shifted sideways by 0.3 Å, so its energy may depend on the slab's size.", "The top before the deep state has a whole plane of the film shifted sideways by 0.4 Å, so its energy may depend on the slab's size."]}, "run_times": ["rev-vdW-DF2 single points on a crystal at several volumes in VASP (8 atoms): 872 s on 16 vCPUs (AMD EPYC).", "RPBE single points on a crystal at several volumes in VASP (8 atoms): 295 s on 16 vCPUs (AMD EPYC).", "BEEF-vdW single points on a crystal at several volumes in VASP (8 atoms): 846 s on 16 vCPUs (AMD EPYC).", "r²SCAN+rVV10 single points on a crystal at several volumes in VASP (8 atoms): 819 s on 16 vCPUs (AMD EPYC).", "a search with the learned potential PET-MAD, 6 runs (64 to 65 atoms): 21 to 3,795 s each on 16 vCPUs (AMD EPYC, Intel Xeon).", "rev-vdW-DF2 relaxation of a slab in VASP, with the learned potential PET-MAD choosing the steps, 14 runs (64 to 65 atoms): 524 to 2,134 s each on 16 vCPUs (AMD EPYC, Intel Xeon).", "rev-vdW-DF2 single point on a slab in VASP, with Bader's charges by critic2, 7 runs (64 to 65 atoms): 544 to 895 s each on 16 vCPUs (AMD EPYC, Intel Xeon).", "RPBE, BEEF-vdW and r²SCAN+rVV10 single points on a slab in VASP, 6 runs (64 to 65 atoms): 2,163 to 3,993 s each on 16 vCPUs (AMD EPYC, Intel Xeon).", "rev-vdW-DF2 test for spin in VASP (64 atoms): 1,634 s on 16 vCPUs (AMD EPYC).", "rev-vdW-DF2 test for spin, force constants of a guest, and single point without it in VASP, 5 runs (65 atoms): 2,629 to 3,730 s each on 16 vCPUs (AMD EPYC, Intel Xeon).", "rev-vdW-DF2 search for a saddle in VASP, with the learned potential PET-MAD choosing the steps, 7 runs (65 atoms): 1,399 to 2,511 s each on 16 vCPUs (AMD EPYC, Intel Xeon).", "rev-vdW-DF2 relaxations from a saddle's two sides in VASP, with the learned potential PET-MAD choosing the steps, 2 runs (65 atoms): 3,393 to 6,481 s each on 16 vCPUs (AMD EPYC).", "rev-vdW-DF2 relaxation of a molecule, and its single points in four functionals, in VASP, 2 runs (2 to 4 atoms): 132 to 197 s each on 16 vCPUs (AMD EPYC, Intel Xeon)."]}